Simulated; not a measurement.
{"material": "amorphous In₆₀Al₄₀ oxide", "nominal_atomic_percent": {"Al": 16.0, "In": 24.0, "O": 60.0}, "how_its_cells_were_made": "The learned potential PET-MAD-S 1.6 cooled 6 melts of about 100 atoms (starting temperature 3200 to 3800 K) at 70 to 83 K/ps, with its pressure corrected to DFT's, to 45% of their starting temperature, and then to 300 K in a few ps. VASP, in r²SCAN+rVV10 without spin, then relaxed each glass's atoms and volume at 0 K. Springs kept the hot anions from pairing. So fast a quench leaves more disorder than a real glass has, and the composition may really crystallise or unmix.", "cell": "Number 5 of 6. One cell's values scatter about the glass's.", "atoms_in_the_cell": {"Al": 16, "In": 24, "O": 60}, "structure": {"method": "A learned potential's quench, last relaxed in r²SCAN+rVV10 by our DFT code.", "cubic_cell_side_angstrom": 10.783, "positions_angstrom": {"Al": [[8.9, 2.08, 0.27], [2.02, 8.03, 5.69], [4.93, 5.2, 1.3], [6.09, 3.33, 9.86], [2.86, 5.12, 6.36], [10.4, 7.25, 1.69], [8.96, 10.17, 1.35], [1.99, 5.23, 2.57], [6.59, 0.17, 10.05], [5.29, 2.26, 4.69], [10.45, 9.0, 4.01], [9.36, 10.18, 9.0], [3.27, 2.71, 2.35], [2.48, 8.26, 2.4], [1.64, 9.02, 10.65], [9.69, 1.65, 6.3]], "In": [[8.51, 4.98, 7.6], [8.05, 8.07, 6.51], [7.49, 10.26, 4.35], [8.59, 3.02, 3.87], [10.21, 4.84, 0.02], [3.57, 10.48, 4.54], [4.7, 7.04, 4.18], [10.59, 5.77, 4.87], [0.53, 2.85, 8.37], [3.57, 0.79, 10.46], [4.7, 9.45, 7.39], [5.42, 5.8, 7.56], [5.81, 9.25, 2.0], [0.78, 0.66, 2.09], [6.93, 0.92, 7.02], [3.73, 2.28, 7.58], [1.65, 10.58, 7.88], [6.38, 2.15, 1.83], [4.66, 8.14, 10.2], [8.13, 7.52, 10.31], [2.56, 5.73, 9.86], [7.75, 6.38, 2.96], [1.54, 2.51, 4.7], [0.01, 7.52, 8.18]], "O": [[3.75, 8.46, 5.68], [3.41, 4.41, 1.84], [4.37, 1.67, 1.5], [8.11, 10.16, 10.3], [10.29, 2.22, 4.65], [1.09, 8.83, 6.91], [3.48, 5.24, 8.03], [1.55, 2.58, 2.17], [6.69, 4.38, 8.6], [4.42, 5.98, 10.59], [8.72, 5.04, 4.23], [6.41, 7.78, 0.59], [0.77, 5.78, 1.39], [9.69, 3.07, 9.91], [1.36, 7.43, 9.7], [9.63, 3.35, 7.04], [1.25, 4.57, 4.02], [9.27, 8.48, 0.97], [8.12, 1.32, 5.37], [1.82, 0.55, 3.98], [9.96, 10.26, 2.89], [0.99, 4.57, 9.4], [2.19, 1.61, 8.95], [3.69, 2.64, 4.08], [0.26, 9.79, 9.4], [6.62, 9.65, 6.27], [9.19, 9.27, 5.23], [5.71, 5.93, 2.69], [2.28, 3.44, 6.51], [7.15, 1.85, 10.41], [7.15, 6.23, 6.55], [5.5, 7.77, 8.36], [5.5, 2.41, 6.43], [5.5, 0.51, 4.27], [4.02, 9.04, 3.05], [8.95, 6.06, 1.24], [9.77, 6.54, 6.63], [8.91, 0.67, 7.83], [2.84, 6.68, 3.1], [7.39, 10.7, 2.19], [0.91, 8.48, 1.55], [3.46, 0.29, 6.64], [8.86, 8.55, 8.42], [4.4, 5.57, 5.62], [6.02, 3.97, 0.7], [8.45, 2.77, 1.8], [9.9, 0.73, 0.65], [3.13, 8.23, 0.7], [1.65, 6.35, 6.03], [4.65, 2.46, 9.45], [3.23, 9.65, 9.13], [5.81, 0.14, 8.52], [6.74, 8.19, 3.7], [2.01, 10.65, 0.63], [1.42, 8.67, 4.15], [5.29, 10.27, 0.21], [6.49, 3.03, 3.7], [9.27, 6.07, 9.3], [9.99, 7.33, 3.45], [0.54, 1.28, 6.88]]}}, "density": {"method": "The volume that VASP's r²SCAN+rVV10 gave after the learned potential's quench.", "known_error": "It was 4% from the measured density (root mean square) in 45 oxide glasses and dense films.", "g_per_cm3": 5.49}, "thermal_conductivity": {"method": "Calculated by the harmonic theory of Allen and Feldman, in r²SCAN+rVV10 without spin, by our plane-wave PAW DFT code. That relaxed the cell's atoms again at its volume, to 0.003 eV/Å, and found its force constants by perturbation theory, at 500 eV and Γ. They were interpolated to 4×4×4 wavevectors, with the long-ranged forces of the Born charges. A mode's diffusivity sums its couplings to the others by the heat flux, and we gave that sum's delta function a Gaussian's standard deviation of 1.2 meV, which is four spacings of the lower half of the modes. The modes have Bose–Einstein statistics, and the structure is frozen at every temperature. Anharmonicity, the long free paths of sound waves, any electrons' heat and a film's interfaces are left out.", "known_error": "It usually reads low, and it failed its check on films. For about 55 bulk oxide glasses at room temperature, it gave a median 0.8 of the measured value, and 0.65 to 1.1 for eight in ten. About a quarter of those were measured as diffusivities, which we multiplied by our own heat capacities. For 19 oxide and nitride films the median was 0.8 too, but that range was 0.5 to 1.6, and it predicted the changes between one laboratory's films no better than assuming none. In–Zn and In–Ga–Zn oxides read 0.45 to 0.75, and no oxide of Hf or Zr could be checked. Other temperatures are nearly unchecked, and the cold values can be much lower still, as Si₃N₄'s was at 100 K.", "at_300_k_w_per_m_k": 0.777, "along_x_y_and_z_at_300_k_w_per_m_k": [0.795, 0.764, 0.77], "by_temperature_w_per_m_k": {"100 K": 0.408, "150 K": 0.551, "200 K": 0.653, "250 K": 0.725, "300 K": 0.777, "400 K": 0.841, "500 K": 0.878, "600 K": 0.9}}, "dielectric_response": {"method": "Perturbation theory in r²SCAN+rVV10 by our DFT code, on a shifted 2×2×2 mesh, with the ions' part from the harmonic modes at Γ. One soft mode can dominate that part in a cell.", "known_error": "These weren't themselves checked against measurements. In 356 oxide cells both constants were a median 2% above those of a method in VASP, whose static constant erred by about 25% against measured oxides. That one was 1.6 to 1.8 times too high for five of nine films with much La or Zr, and only 0.4 to 0.6 of the four highest measured constants, those of Nb₂O₅, SrTa₂O₆, LaLuO₃ and a bismuth borate.", "electronic_dielectric_constant": 3.73, "static_dielectric_constant": 12.6, "mean_born_charges_e": {"Al": 2.78, "In": 3.18, "O": -2.01}}, "run_times": ["r²SCAN+rVV10 relaxation, perturbation theory with a field and Allen–Feldman sums in our DFT code (100 atoms): 509 s on 16 vCPUs (AMD EPYC)."]}